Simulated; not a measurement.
{"formula": "LaScTe2", "space_group": "R3m", "property": "band gap", "method": {"name": "HSE06, without phonons or spin–orbit coupling", "program": "dft", "known_error": "In our tests HSE06 left no gap in two magnets that are measured to have one of about 1 eV or more."}, "notes": ["The calculation keeps the crystal's symmetry, so it could miss a gap that needs orbitals or charges to order, or atoms to pair."], "caution": "The crystal's structure or ground state is in some doubt; see the notes after the results.", "structure": {"cell": {"a": 4.231, "c": 22.678}, "sites": [["La", "3a", 0, 0, 0], ["Sc", "3a", 0, 0, 0.1733], ["Te", "3a", 0, 0, 0.5751], ["Te", "3a", 0, 0, 0.7633]], "relaxed_in": "r²SCAN+rVV10", "starting_structure": "a calculated one from the Alexandria database"}, "values": {"band_gap_eV": 0.0}, "ground_state": {"method": "r²SCAN+rVV10", "program": "dft", "energy_above_hull_meV_per_atom": 38, "band_gap_eV": 0.0, "band_gap_with_spin_orbit_eV": 0.0, "magnetic_order": "antiferromagnetic", "kind_of_order_is_decided_in_this_method": false}, "notes_on_the_results": {"notes": ["The remaining notes are on the crystal's structure and ground state.", "The magnetic order is undecided, since the lowest states are too close to rank with confidence. Only some starts reach its moments, and DFT often gives such a metal moments that the real one lacks, so this one's may not be real."]}, "run_times": {"this_property": ["HSE06 single point with band energies (8 atoms, 100 k-points, bands at 9 k-points, spin-polarised): 1.9 min on 16 vCPUs (AMD EPYC)."]}}